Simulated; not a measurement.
{"series": "Monolayers with Ta on the site of a cation beside O on the site of an anion", "what_changes": "the host", "about": "These values are gathered from the members' own records, and the series may have further members that aren't given here. A pair of members is compared in the methods that have both. The methods disagree on it if two put it in opposite orders, each by more than any stated margin, and it's otherwise too close to tell if one is within that margin. Signs are counted likewise. A percentage is null where the mean size is within the margin. Agreement between methods doesn't show that they're right.", "quantities": [{"quantity": "the neutral defect's formation energy, with every element from its own phase, in eV", "methods_and_checks": ["Plane-wave DFT, of single defects or pairs in free-standing monolayers, in cells of 72 to 252 sites at Γ, with no spin–orbit coupling. Each charge's lowest shape and spin was searched for, and charged cells are corrected to a lone defect. HSE06, r²SCAN+rVV10 and rev-vdW-DF2 are relaxed on their own lattices. The screened hybrid, whose exact exchange follows the sheet's screening, is a single point on HSE06's structure. X_Y is X on a site of Y, v a vacancy, ad an adatom and i an interstitial. The levels missed their lab check, by about 15% of the gap against 12 that were measured on substrates, and ordered those no better than chance. HSE06's type of doping was right in 24 of 26 cases. No formation energy was checked against a measurement."], "members": [{"member": "Ta_Mo–O_S in MoS₂", "HSE06": -1.73, "r²SCAN+rVV10": -2.06, "rev-vdW-DF2": -1.9}, {"member": "Ta_W–O_Se in WSe₂", "HSE06": -2.38, "r²SCAN+rVV10": -2.78, "rev-vdW-DF2": -2.67}, {"member": "Ta_Mo–O_Se in MoSe₂", "HSE06": -1.94, "r²SCAN+rVV10": -2.26, "rev-vdW-DF2": -2.17}, {"member": "Ta_Mo–O_Te in MoTe₂", "HSE06": -2.23, "r²SCAN+rVV10": -2.53, "rev-vdW-DF2": -2.46}, {"member": "Ta_B–O_N in h-BN", "note": "The defect bends or strains the whole cell, so its energies depend on the cell's size, and a substrate would change them. In HSE06 at the charge -1 the O is bonded only to the Ta, so the pair's name fits poorly there.", "HSE06": 4.56, "r²SCAN+rVV10": 4.53, "rev-vdW-DF2": 4.43}, {"member": "Ta_Hf–O_S in HfS₂", "HSE06": 0.17, "r²SCAN+rVV10": 0.0, "rev-vdW-DF2": -0.26}], "agreement": {"margin": 0.1, "all methods": {"on_each_member's_sign": {"agree": 5, "disagree": 1}, "on_each_pair's_order": {"agree": 15, "disagree": 0}}, "r²SCAN+rVV10 against HSE06": {"on_each_member's_sign": {"agree": 5, "disagree": 0, "too_close_to_tell": 1}, "on_each_pair's_order": {"agree": 15, "disagree": 0}, "mean_difference": -0.258, "mean_absolute_difference_as_percent_of_the_mean_size": 11.9, "mean_absolute_difference_in_changes_between_members_as_percent_of_their_mean_size": 5.6}, "rev-vdW-DF2 against HSE06": {"on_each_member's_sign": {"agree": 5, "disagree": 1}, "on_each_pair's_order": {"agree": 15, "disagree": 0}, "mean_difference": -0.247, "mean_absolute_difference_as_percent_of_the_mean_size": 11.4, "mean_absolute_difference_in_changes_between_members_as_percent_of_their_mean_size": 4.4}}}, {"quantity": "the (+1/0) level, in eV above the middle of each method's own gap", "methods_and_checks": ["Plane-wave DFT, of single defects or pairs in free-standing monolayers, in cells of 72 to 252 sites at Γ, with no spin–orbit coupling. Each charge's lowest shape and spin was searched for, and charged cells are corrected to a lone defect. HSE06, r²SCAN+rVV10 and rev-vdW-DF2 are relaxed on their own lattices. The screened hybrid, whose exact exchange follows the sheet's screening, is a single point on HSE06's structure. X_Y is X on a site of Y, v a vacancy, ad an adatom and i an interstitial. The levels missed their lab check, by about 15% of the gap against 12 that were measured on substrates, and ordered those no better than chance. HSE06's type of doping was right in 24 of 26 cases. No formation energy was checked against a measurement."], "members": [{"member": "Ta_Mo–O_S in MoS₂", "note": "HSE06's gap is 2.22 eV. At the charge +1, r²SCAN+rVV10 has another shape or spin than HSE06, and rev-vdW-DF2 starts from that.", "HSE06": -1.31, "screened hybrid": -1.26, "r²SCAN+rVV10": -1.11, "rev-vdW-DF2": -1.11}, {"member": "Ta_W–O_Se in WSe₂", "note": "HSE06's gap is 2.08 eV. The defect overlaps its images, so this value depends on the cell's size. In r²SCAN+rVV10 it moves by -0.16 eV from Γ to the zone's boundary. At the charge +1 the carrier is lower when spread over the cell in HSE06, where a higher state that holds it is counted.", "HSE06": -1.34, "screened hybrid": -1.29, "r²SCAN+rVV10": -1.14}, {"member": "Ta_Mo–O_Se in MoSe₂", "note": "HSE06's gap is 1.98 eV. At the charge +1 the carrier is lower when spread over the cell in HSE06 and r²SCAN+rVV10, where a higher state that holds it is counted.", "HSE06": -1.28, "screened hybrid": -1.22, "r²SCAN+rVV10": -1.1, "rev-vdW-DF2": -1.02}, {"member": "Ta_Mo–O_Te in MoTe₂", "note": "HSE06's gap is 1.57 eV. At the charge +1 the carrier is lower when spread over the cell in HSE06 and r²SCAN+rVV10, where a higher state that holds it is counted.", "HSE06": -1.02, "screened hybrid": -0.95, "r²SCAN+rVV10": -0.85, "rev-vdW-DF2": -0.78}, {"member": "Ta_B–O_N in h-BN", "note": "HSE06's gap is 5.67 eV. In HSE06 at the charge -1 the O is bonded only to the Ta, so the pair's name fits poorly there.", "HSE06": -1.37, "screened hybrid": -1.05, "r²SCAN+rVV10": -1.68, "rev-vdW-DF2": -1.7}, {"member": "Ta_Hf–O_S in HfS₂", "note": "HSE06's gap is 2.18 eV.", "HSE06": 0.35, "screened hybrid": 0.32, "r²SCAN+rVV10": 0.3, "rev-vdW-DF2": 0.24}], "agreement": {"margin": 0.1, "all methods": {"on_each_member's_sign": {"agree": 6, "disagree": 0}, "on_each_pair's_order": {"agree": 8, "disagree": 3, "too_close_to_tell": 4}}, "screened hybrid against HSE06": {"on_each_member's_sign": {"agree": 6, "disagree": 0}, "on_each_pair's_order": {"agree": 8, "disagree": 0, "too_close_to_tell": 7}, "mean_difference": 0.0867, "mean_absolute_difference_as_percent_of_the_mean_size": 8.7, "mean_absolute_difference_in_changes_between_members_as_percent_of_their_mean_size": 19.0}, "r²SCAN+rVV10 against HSE06": {"on_each_member's_sign": {"agree": 6, "disagree": 0}, "on_each_pair's_order": {"agree": 9, "disagree": 0, "too_close_to_tell": 6}, "mean_difference": 0.065, "mean_absolute_difference_as_percent_of_the_mean_size": 16.6, "mean_absolute_difference_in_changes_between_members_as_percent_of_their_mean_size": 34.5}, "rev-vdW-DF2 against HSE06": {"on_each_member's_sign": {"agree": 5, "disagree": 0}, "on_each_pair's_order": {"agree": 7, "disagree": 0, "too_close_to_tell": 3}, "mean_difference": 0.052, "mean_absolute_difference_as_percent_of_the_mean_size": 21.4, "mean_absolute_difference_in_changes_between_members_as_percent_of_their_mean_size": 41.0}}}, {"quantity": "the (0/-1) level, in eV above the middle of each method's own gap", "methods_and_checks": ["Plane-wave DFT, of single defects or pairs in free-standing monolayers, in cells of 72 to 252 sites at Γ, with no spin–orbit coupling. Each charge's lowest shape and spin was searched for, and charged cells are corrected to a lone defect. HSE06, r²SCAN+rVV10 and rev-vdW-DF2 are relaxed on their own lattices. The screened hybrid, whose exact exchange follows the sheet's screening, is a single point on HSE06's structure. X_Y is X on a site of Y, v a vacancy, ad an adatom and i an interstitial. The levels missed their lab check, by about 15% of the gap against 12 that were measured on substrates, and ordered those no better than chance. HSE06's type of doping was right in 24 of 26 cases. No formation energy was checked against a measurement."], "members": [{"member": "Ta_Mo–O_S in MoS₂", "note": "HSE06's gap is 2.22 eV.", "HSE06": -0.32, "screened hybrid": -0.29, "r²SCAN+rVV10": -0.23, "rev-vdW-DF2": -0.27}, {"member": "Ta_W–O_Se in WSe₂", "note": "HSE06's gap is 2.08 eV. In r²SCAN+rVV10 with spin–orbit coupling a carrier spreads over the cell, unlike in HSE06.", "HSE06": -0.44, "screened hybrid": -0.4, "r²SCAN+rVV10": -0.36, "rev-vdW-DF2": -0.37}, {"member": "Ta_Mo–O_Se in MoSe₂", "note": "HSE06's gap is 1.98 eV.", "HSE06": -0.31, "screened hybrid": -0.28, "r²SCAN+rVV10": -0.24, "rev-vdW-DF2": -0.29}, {"member": "Ta_Mo–O_Te in MoTe₂", "note": "HSE06's gap is 1.57 eV.", "HSE06": -0.15, "screened hybrid": -0.12, "r²SCAN+rVV10": -0.11, "rev-vdW-DF2": -0.16}, {"member": "Ta_B–O_N in h-BN", "note": "HSE06's gap is 5.67 eV. In HSE06 at the charge -1 the O is bonded only to the Ta, so the pair's name fits poorly there.", "HSE06": 1.21, "screened hybrid": 1.52, "r²SCAN+rVV10": 0.97, "rev-vdW-DF2": 0.98}, {"member": "Ta_Hf–O_S in HfS₂", "note": "HSE06's gap is 2.18 eV.", "HSE06": 1.11, "screened hybrid": 1.09, "r²SCAN+rVV10": 0.94}], "agreement": {"margin": 0.1, "all methods": {"on_each_member's_sign": {"agree": 6, "disagree": 0}, "on_each_pair's_order": {"agree": 11, "disagree": 0, "too_close_to_tell": 4}}, "screened hybrid against HSE06": {"on_each_member's_sign": {"agree": 6, "disagree": 0}, "on_each_pair's_order": {"agree": 13, "disagree": 0, "too_close_to_tell": 2}, "mean_difference": 0.07, "mean_absolute_difference_as_percent_of_the_mean_size": 13.0, "mean_absolute_difference_in_changes_between_members_as_percent_of_their_mean_size": 13.2}, "r²SCAN+rVV10 against HSE06": {"on_each_member's_sign": {"agree": 6, "disagree": 0}, "on_each_pair's_order": {"agree": 13, "disagree": 0, "too_close_to_tell": 2}, "mean_difference": -0.0217, "mean_absolute_difference_as_percent_of_the_mean_size": 19.5, "mean_absolute_difference_in_changes_between_members_as_percent_of_their_mean_size": 19.1}, "rev-vdW-DF2 against HSE06": {"on_each_member's_sign": {"agree": 5, "disagree": 0}, "on_each_pair's_order": {"agree": 7, "disagree": 0, "too_close_to_tell": 3}, "mean_difference": -0.02, "mean_absolute_difference_as_percent_of_the_mean_size": 15.6, "mean_absolute_difference_in_changes_between_members_as_percent_of_their_mean_size": 19.0}}}]}